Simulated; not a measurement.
{"formula": "Cs6PbF8", "space_group": "R-3", "property": "refractive index and optical absorption", "method": {"name": "r²SCAN by independent particles, moved to HSE06's gap, without excitons, local fields, phonons or spin–orbit coupling", "program": "dft", "known_error": "In our tests on 54 crystals with direct gaps over 1.2 eV, it missed the refractive index measured below the gap by 3% on average, while Abbe numbers were about a quarter too high, and absorption near the edge was often only half the measured."}, "notes": ["If p, d or f levels of Pb form a band edge, spin–orbit coupling mixes them, which can brighten a weak or forbidden transition, though not one that parity forbids.", "The onsets share the error of HSE06's gap. In our tests on ten halides of Tl or Pb, HSE06 without spin–orbit coupling missed the measured gap by 0.3 eV on average, either way.", "In our tests on five halides of Tl or Pb, HSE06's gap with the coupling was 0.4 to 1.0 eV narrower than the measured one.", "Coordinates of k are in the reciprocal axes of the conventional cell.", "The remaining notes are on the crystal's structure and ground state.", "Without spin–orbit coupling, the gap in r²SCAN of a halide of Tl or Pb is typically about 10% too narrow.", "With spin–orbit coupling a gap in r²SCAN is usually too narrow, so it needn't be nearer the real one than the gap without."], "caution": "Some of these results are doubtful; see the notes after them.", "values": {"refractive_index_at_long_wavelengths": 1.58, "electronic_permittivity": 2.51, "refractive_index_at_589_nm": 1.6, "birefringence_at_long_wavelengths": 0.003, "birefringence_at_589_nm": 0.003, "abbe_number": 52, "onset_of_direct_absorption_at_1_per_μm_eV": 6.22, "onset_above_band_gap_eV": 0.08, "onset_of_direct_absorption_at_10_per_μm_eV": 6.34, "direct_absorption_at_589_nm_per_μm": 0, "efficiency_of_an_ideal_solar_cell_0.5_μm_thick_by_direct_absorption_percent": 0.0}, "structure": {"cell": {"a": 8.543, "c": 17.913}, "sites": [["Cs", "18f", 0.0207, 0.4117, 0.9129], ["Pb", "3a", 0, 0, 0], ["F", "6c", 0, 0, 0.3388], ["F", "18f", 0.0102, 0.2422, 0.0789]], "relaxed_in": "r²SCAN", "starting_structure": "a calculated one from the Alexandria database"}, "ground_state": {"method": "r²SCAN", "program": "dft", "energy_above_hull_meV_per_atom": 36, "magnetic_order": "none"}, "notes_on_the_results": {"notes": ["Every transition is moved up by 0.85 eV, which makes the least direct gap 6.21 eV, as in HSE06. The band gap in HSE06 is 6.14 eV, and without phonons nothing is absorbed between the two.", "The transition across r²SCAN's least direct gap, at a point near k = (0, 0, 0.5), is weak: its Kane energy 2|p|²/m is 0.57 eV, as a mean over polarisations (0.00 across c and 1.7 along c). The first transition at that point whose mean Kane energy is 1 eV or more lies 0.89 eV higher.", "The polarisations' onsets lie close together: their spread, from where one reaches 1 per μm to where all do, is 0.06 eV.", "Up to 13 eV, the mean ε₂, smoothed by 0.1 eV, has peaks of 2.1 at 6.6 eV, 2.8 at 8.5 eV and 1.5 at 10.2 eV.", "Spin–orbit coupling, which is left out, narrows the least direct gap by 0.48 eV, and may move the onsets by as much."]}, "run_times": {"this_property": ["HSE06 single point with band energies (15 atoms, 3×3×3 k-mesh, bands at 5 k-points): 22 s on 16 vCPUs (AMD EPYC).", "r²SCAN single point with independent-particle optics (15 atoms, 50 k-points, 131 bands, k·p interpolation between the k-points): 87 s on 4 vCPUs (Intel Xeon).", "r²SCAN single point with independent-particle optics (15 atoms, 50 k-points, 1 k-point for the optics, 39 empty bands): 29 s on 4 vCPUs (Intel Xeon).", "Together these used 14 vCPU-minutes."]}}